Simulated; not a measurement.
{"formula": "Mg2NiRh5B2", "space_group": "P4/mbm", "property": "a calculation that gave no result", "of": {"calculation": "a search for hops in a learned potential", "settings": {"ion": "Rh", "by": "vacancy"}}, "method": {"name": "a search for hops in a learned potential, for the crystal as relaxed in r²SCAN", "program": "UPET 0.3.1, and the DFT code"}, "notes": ["The remaining notes are on the crystal's structure and ground state.", "r²SCAN can give a metal moments that are too large, or that the real one lacks, and can choose the wrong order."], "structure": {"cell": {"a": 9.284, "c": 2.889}, "sites": [["Mg", "4g", 0.1763, 0.6763, 0], ["Ni", "2a", 0, 0, 0], ["Rh", "2c", 0, 0.5, 0.5], ["Rh", "8j", 0.0708, 0.2142, 0.5], ["B", "4g", 0.3728, 0.8728, 0]], "relaxed_in": "r²SCAN", "starting_structure": "a calculated one from the Materials Cloud three-dimensional crystals database, as copied in the data set Massive Atomic Diversity"}, "ground_state": {"method": "r²SCAN", "program": "dft", "energy_above_hull_meV_per_atom": 0, "magnetic_order": "ferromagnetic"}, "notes_on_the_results": {"notes": ["No barrier is given for Rh by vacancies, since the lowest path that was found between Rh's own sites needs a hop of 2.89 Å, while Ni's lie 2.54 Å from them, so that a cycle of jumps through those, which isn't tried, may be lower. So DFT had no sound path to calculate. The search ran in the learned potential PET-OMat, in a supercell of 60 atoms that repeats every 8.7 Å, with the crystal's lattice held. The vacancy and its saddles were then relaxed again in a cell of 240 atoms (15.7 Å), whose energies are given. The vacancy is lowest at Rh2. It is 0.28 eV higher at Rh1. Energies are counted from the vacancy's lowest form. The vacancy's lowest hops are one from Rh2 to Rh2, of 2.89 Å along c, with its saddle at 1.79 eV; one from Rh2 to Rh1, of 2.73 Å in the ab plane, at 1.87 eV; one from Rh1 to Rh1, of 2.89 Å along c, at 1.97 eV; one from Rh2 to Rh2, of 2.82 Å along ⟨110⟩, at 2.47 eV; one from Rh2 to Rh2, of 2.96 Å along ⟨210⟩, at 2.62 eV. Of 9 candidate hops, 5 were followed to a saddle. The search dropped 2 of the 9 beforehand, for lying over about 5 eV halfway or for sliding to another resting place. As the potential relaxes them, without DFT, the hops that it followed to a saddle cross the crystal along c at 1.79 eV, which fails a check and may be far off. That figure doesn't count as a value. Every barrier, place, length and energy here, but the perfect crystal's, comes from structures that the learned potential relaxed and DFT didn't. Within one search, any second potential only recalculates the energies, with no atom moved, and its figures aren't given here."]}, "run_times": {"this_calculation": ["The learned potential PET-OMat, relaxations and nudged elastic bands for a vacancy's hops, then single points of the smaller cell in MACE-MPA-0 (59 atoms, at least 5 paths, minima and saddles relaxed again with 239 atoms): 6.2 min on 16 vCPUs (AMD EPYC)."]}}